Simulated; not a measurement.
{"formula": "Ba2Ga3Si2", "space_group": "C2/m", "property": "orbital make-up of the electronic states", "method": {"name": "r²SCAN, with Löwdin's projections of the states", "program": "our DFT code", "known_error": "In our tests on 61 crystals, our DFT code and VASP agreed within 0.05 eV on a centre and 1 point on a share nine times in ten, but another choice of orbitals often changes a share by 10 to 60% of itself, and typically moves a centre by 0.1 eV, or by 0.3 for an early metal's d and 0.7 for a metal's p."}, "notes": ["Our DFT code projects the states on free atoms' orbitals, made orthogonal by Löwdin's method, and our own script averages over energy, so counts and shares are approximate.", "A shell's centre is the mean energy of the middle 80% of its filled states, over all its element's atoms, and its marks are the means around their 10% and 90% points. Its count includes its share of the bonds, so a formally empty shell has one too.", "Energies are from the Fermi level, and states are counted down to −17 eV. A shell may have gaps between its marks, so its centre is a mean and needn't be a level. Weight in a distant band can pull a mark far out, and the centre too.", "Densities of states are of both spins, and are converged to about 5%, except beside narrow peaks and in dips. Those at the Fermi level are averaged over about 0.1 eV, so beside a steep edge they take in its tail.", "The rest of the states lies in shells that aren't named, such as most elements' outer s, or in no orbital, as between the atoms. Most metals' empty p shells aren't projected on, so their neighbours' counts and shares take in part of that weight.", "The empty d shell of Ba is projected on for the shares, and not for the counts.", "The d shell of Ba is wide enough to take in part of the neighbours' states, so its weight at the Fermi level can be too high.", "These states are calculated without spin–orbit coupling, which would split Ba 5p."], "values": {"filled_shells": {"Ba 5p": {"electrons_per_atom": 5.9, "centre_eV": -13.72, "lower_mark_eV": -14.0, "upper_mark_eV": -12.9}, "Ga 4s": {"electrons_per_atom": 1.3, "centre_eV": -6.02, "lower_mark_eV": -9.9, "upper_mark_eV": -1.8}, "Ga 4p": {"electrons_per_atom": 2.3, "centre_eV": -3.11, "lower_mark_eV": -9.6, "upper_mark_eV": -0.6}, "Si 3p": {"electrons_per_atom": 3.1, "centre_eV": -3.3, "lower_mark_eV": -8.0, "upper_mark_eV": -0.9}}, "states_at_the_fermi_level_per_eV_per_atom": 0.42, "mean_states_per_eV_per_atom_in_ranges_from_the_fermi_level": {"−1.5 to 0 eV": 0.43, "−0.3 to 0 eV": 0.41, "0 to 0.3 eV": 0.43, "0 to 1.5 eV": 0.39}, "shares_at_the_fermi_level_percent": {"Ba 5d": 36, "Ga 4p": 34, "Si 3p": 16, "Ga 4s": 6, "the rest": 8}, "states_at_the_fermi_level_per_eV_per_atom_of_its_element": {"Ba 5d": 0.52, "Ga 4s": 0.059, "Ga 4p": 0.34, "Si 3p": 0.23}}, "structure": {"cell": {"a": 12.765, "b": 4.169, "c": 6.85, "beta": 98.89}, "sites": [["Ba", "4i", 0.331, 0, 0.2741], ["Ga", "2a", 0, 0, 0], ["Ga", "4i", 0.3849, 0, 0.8017], ["Si", "4i", 0.0552, 0, 0.3738]], "relaxed_in": "r²SCAN", "starting_structure": "a calculated one from the Alexandria database"}, "ground_state": {"method": "r²SCAN", "program": "our DFT code", "energy_above_hull_meV_per_atom": 102, "magnetic_order": "none"}, "notes_on_the_results": {"notes": ["Within 1.5 eV of the Fermi level the density of states, per eV and atom and averaged over about 0.1 eV, is highest (0.69) at −1.45 eV. It stays above half of that from −2.93 to −0.88 eV, which reaches beyond those 1.5 eV. Within 1.5 eV of the Fermi level it is lowest (0.21) at +0.60 eV."]}, "run_times": {"this_property": ["Our DFT code, r²SCAN single point with density of states, 2 runs (7 atoms, 486 k-points, 2,890-point k-mesh for the density of states): 37 to 43 s each on 16 vCPUs (AMD EPYC).", "Of these, the runs added for the analysis of the shells (methods run: r²SCAN) used 11 vCPU-minutes.", "Of these, the runs added for the analysis of the Fermi level (methods run: r²SCAN) used 9.9 vCPU-minutes.", "A calculation may also rest on runs that weren't added for it."]}}